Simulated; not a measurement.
{"formula": "KCN", "space_group": "R3m", "property": "electric field gradients and quadrupole couplings", "method": {"name": "r²SCAN", "program": "dft", "known_error": "In our tests on 74 crystals, 83 quadrupole couplings of various elements lay typically 10% from the measured ones, and within 25% four times in five, though small ones can be far off."}, "notes": ["The gradients are for atoms at rest. Vzz is the tensor's principal value of largest size. A coupling is the size of eQVzz/h, for the isotope's tabulated quadrupole moment Q (Stone, IAEA, INDC(NDS)-0833, 2021).", "The remaining notes are on the crystal's structure and ground state.", "The gap in r²SCAN is typically 20 to 30% too narrow, by our tests."], "values": {"sites": {"K": {"Vzz_1e21_V_per_m2": -1.62, "asymmetry": 0.0, "isotope": "39K", "quadrupole_coupling_size_MHz": 2.36, "highest_NQR_line_MHz": 1.18}, "C": {"Vzz_1e21_V_per_m2": -7.93, "asymmetry": 0.0}, "N": {"Vzz_1e21_V_per_m2": -9.16, "asymmetry": 0.0, "Vzz_axis": "along c (towards a neighbouring C)", "isotope": "14N", "quadrupole_coupling_size_MHz": 4.53, "highest_NQR_line_MHz": 3.4}}}, "structure": {"cell": {"a": 5.321, "c": 7.08}, "sites": [["K", "3a", 0, 0, 0], ["C", "3a", 0, 0, 0.4315], ["N", "3a", 0, 0, 0.5967]], "relaxed_in": "r²SCAN", "starting_structure": "a calculated one from the Materials Project"}, "ground_state": {"method": "r²SCAN", "program": "dft", "energy_above_hull_meV_per_atom": 150, "magnetic_order": "none"}, "notes_on_the_results": {"notes": ["By Löwdin's projections, N's p orbital along the axis of Vzz holds 1.51 electrons, and the two across it 1.19 each on average. These counts move charge from anions to cations, so they compare only between sites with like neighbours, and to about 0.03 electron. In our tests such counts followed large changes of a gradient, but not always those of about 10%.", "The remaining notes are on the crystal's structure and ground state.", "The crystal's relaxation began in space group Cm with 3 atoms in the primitive cell, and ended within 0.03 Å of the higher symmetry of space group R3m.", "Another structure of this formula, one from the Materials Project in space group Cc, lies 27 meV per atom below the crystal."]}, "run_times": {"this_property": ["r²SCAN single point with electric field gradients (3 atoms, 700 k-points): 18 s on 4 vCPUs (Intel Xeon).", "r²SCAN single point (3 atoms, 700 k-points): 24 s on 4 vCPUs (Intel Xeon).", "Together these used 2.8 vCPU-minutes."]}}